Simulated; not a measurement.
{"formula": "Fe3Al2Si4", "space_group": "Cmcm", "property": "optical response and colour of a metal", "method": {"name": "r²SCAN", "program": "dft", "known_error": "In our tests on 21 metals, its reflectance near 633 nm missed the measured one by 4 percentage points in the median, but by 19 to 28 in copper, TiN and AuAl₂, and in an earlier test by 38 in VN."}, "notes": ["The spectrum is that of independent particles, without local fields or spin–orbit coupling. The free electrons' damping isn't calculated, but taken as 0.1 eV. The transitions between bands are smeared by 0.1 eV, and their lifetimes, which would smooth peaks and dips, are left out.", "A reflectance is a flat surface's at normal incidence, and the colour is that of its mirror reflection in daylight. They and ε are means over polarisations. The film is free-standing and has that mean ε, and the sunlight is AM1.5G. The sphere is far smaller than the wavelength, and a value for a range is a mean over photon energy.", "The lowest plasmon is taken as the first energy at which ε₁ rises through zero with an ε₂ under 2, or under 5 if that zero is sharp. The strongest peak of energy loss can lie far higher. Over 8 eV ε₁ often grazes zero, so the plasmon can be many eV wide, and another zero could have counted. Its energy hasn't been tested against measurement.", "The remaining notes are on the crystal's structure and ground state.", "r²SCAN puts the magnetic metals Cr, Fe and Co too low in energy beside many of their compounds, so one that has been made can seem unstable, most of all where that element is among its competing phases."], "caution": "Some of these results are doubtful; see the notes after them.", "values": {"unscreened_plasma_energy_of_free_electrons_eV": 3.2, "least_unscreened_plasma_energy_over_polarisations_eV": 1.05, "polarisation_of_plasmon_and_onset": "along a", "lowest_plasmon_eV": 21.2, "interband_onset_eV": null, "reflectance_percent": {"450 nm": 43, "550 nm": 42, "633 nm": 43, "650 nm": 44}, "permittivity_at_633_nm": {"ε1": 13, "ε2": 14}, "interband_ε2": {"0.5 eV": 11, "0.75 eV": 7.3, "1 eV": 7.4, "1.25 eV": 8.0, "1.5 eV": 12, "2 eV": 13, "3 eV": 14, "5 eV": 21}, "colour_CIELAB": {"L*": 71, "a*": 0, "b*": -1, "C*": 1}, "sunlight_absorbed_by_an_opaque_piece_percent": 55, "daylight_through_a_10_nm_film_percent": 29, "width_of_hyperbolic_range_eV": 0.71, "absorption_of_a_small_sphere_in_water_um2_per_um3": {"400 to 700 nm": 7.8, "700 to 1350 nm": 4.6}, "mean_interband_ε2_from_800_to_2500_nm": 8.6}, "structure": {"cell": {"a": 3.626, "b": 12.121, "c": 9.977}, "sites": [["Fe", "4c", 0, 0.1471, 0.25], ["Fe", "8f", 0, 0.35, 0.1258], ["Al", "8f", 0, 0.4425, 0.6097], ["Si", "4c", 0, 0.7585, 0.25], ["Si", "4c", 0, 0.9539, 0.25], ["Si", "8f", 0, 0.1809, 0.0134]], "relaxed_in": "r²SCAN", "starting_structure": "a measured one from the Crystallography Open Database"}, "ground_state": {"method": "r²SCAN", "program": "dft", "energy_above_hull_meV_per_atom": 26, "magnetic_order": "none"}, "notes_on_the_results": {"notes": ["The free electrons' plasma energy is 3.20 eV (5.3 along a, 1.0 along b and 1.0 along c). The plasmon is given for light polarised along a, where the crystal conducts best. That polarisation's ε₁ first rises through zero at 1.17 eV, but with an ε₂ of 6.7 that is too damped to count as a plasmon. The lowest zero that is sharp, or has little loss, is the plasmon at 21.20 eV.", "Up to 8 eV, the mean ε₂ of the transitions between bands has local peaks of 11 at 0.6 eV and 21 at 5.0 eV. For light polarised along a, the ε₂ of the transitions between bands is already over 1 at 0.3 eV, the lowest energy that is looked at, so no onset is given. A clear window, in which it stays under 1 just above the plasmon, is looked for only where the plasmon lies under 5 eV.", "At 633 nm, depending on the polarisation, it reflects 38% along a, 47% along b and 43% along c, a contrast of 9 points.", "Between 0.5 and 5 eV, a small sphere of it in water absorbs with its most prominent peak at 1.10 eV, where its cross-section for each volume is 6.8 μm² per μm³ and ε is −2.8 + 6.8i for the polarisation that absorbs most. By 5 eV that cross-section has risen further, to 23. The sphere's plasmon needs ε₁ near −3.5 and a small ε₂.", "From 0.3 eV, the lowest energy that is looked at, to 1.01 eV the crystal is hyperbolic: ε₁ is negative for one polarisation and positive for another, and in both larger in size than ε₂. The loss matters least at 0.75 eV, where ε is −30 + 9.5i along a, 16 + 12i along b and 22 + 7.1i along c. Its upper end is set by the negative ε₁, where ε is −6.6 + 6.9i along a.", "Its free electrons move almost only along one direction. Such a metal often opens a gap by a Peierls distortion, which needs a larger cell or less symmetry than the relaxation allows."]}, "run_times": {"this_property": ["r²SCAN single point with independent-particle optics (18 atoms, 288 k-points, 101 empty bands): 5.5 min on 16 vCPUs (AMD EPYC)."]}}